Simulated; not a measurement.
{"formula": "Ag2RhF8", "space_group": "C2/m", "property": "magnetic ordering temperature, exchange couplings and magnons", "method": {"name": "r²SCAN fit to collinear orders' energies, with a classical Monte Carlo", "program": "The DFT code and UppASD 6.0.2", "known_error": "Our tests had too few crystals with such spins to give its error."}, "notes": ["The couplings are from the energies of collinear orders, with the relaxed crystal held. 25 runs were made, in cells of up to 22 atoms. The k-meshes have 64 to 128 points.", "The magnons are from linear spin-wave theory without anisotropy.", "The Curie–Weiss temperature is much rougher than an ordering temperature, and can have the wrong sign where couplings compete.", "A coupling's neighbours are the number of such pairs that an atom of its first site has, on average.", "The remaining notes are on the crystal's structure and ground state.", "r²SCAN can choose the wrong magnetic order, or give one to a crystal that really has none."], "caution": "The crystal's structure or ground state is in some doubt; see the notes after the results.", "structure": {"cell": {"a": 9.084, "b": 7.367, "c": 4.537, "beta": 85.44}, "sites": [["Ag", "4i", 0.3629, 0, 0.2609], ["Rh", "2a", 0, 0, 0], ["F", "4i", 0.1331, 0, 0.311], ["F", "4i", 0.4067, 0, 0.7509], ["F", "8j", 0.1215, 0.1823, 0.8142]], "relaxed_in": "r²SCAN", "starting_structure": "a calculated one from the Alexandria database"}, "values": {"neel_temperature_K": 51, "mean_field_temperature_K": 111, "curie_weiss_temperature_K": 43, "model_keeps_the_order": true, "magnon_bandwidth_meV": 100, "fastest_magnon_speed_km_per_s": 14, "slowest_magnon_speed_km_per_s": 4.0, "mean_spins_with_what_they_induce_μB": {"Ag": 0.9, "Rh": 1.1}, "chief_couplings": [{"pair": "Ag–Ag", "distance_Å": 3.43, "neighbours": 1, "spins": "opposed", "J_meV": -5.1}, {"pair": "Ag–Ag", "distance_Å": 4.54, "neighbours": 2, "spins": "opposed", "J_meV": -3.5}, {"pair": "Ag–Ag", "distance_Å": 4.91, "neighbours": 2, "spins": "parallel", "J_meV": 0.49}, {"pair": "Ag–Ag", "distance_Å": 6.77, "neighbours": 1, "spins": "opposed", "J_meV": -1.5}, {"pair": "Ag–Rh", "distance_Å": 3.59, "neighbours": 1, "spins": "parallel", "J_meV": 14.6}, {"pair": "Ag–Rh", "distance_Å": 5.2, "neighbours": 2, "spins": "opposed", "J_meV": -0.35}, {"pair": "Ag–Rh", "distance_Å": 5.81, "neighbours": 1, "spins": "parallel", "J_meV": -1.0}]}, "ground_state": {"method": "r²SCAN", "program": "dft", "energy_above_hull_meV_per_atom": 43, "magnetic_order": "antiferromagnetic"}, "notes_on_the_results": {"notes": ["They are fitted to E = −Σ J e·e over pairs of unit vectors, so a positive J favours parallel spins. There are 16 couplings, out to 7.2 Å, which take in those of longer bonds. Of the couplings, 9 are too small to tell from none, and taken as none. The fit has no separate term for 5 bonds within that reach, the shortest at 6.83 Å, so their couplings are either missing or taken in by others. The fit misses the energies by 0.48 meV per spin, where those energies span 29 meV per spin. With only 7 of the couplings it misses by 0.91, so the others may be standing in for something else, and the results are rough. Divalent silver is like divalent copper, for which KCuF₃ came out over four times too warm, and it has hardly been tested here.", "All of one atom's couplings add up to: Ag +28.9, Rh +28.6 meV. In such a sum each counts as positive where it favours this order. In the model, parallel spins lie 10 meV per spin above this order, with the structure held.", "In the model this order is stable against every small turn, so no spiral, canting or other order lies lower.", "With the same couplings, quantum spins that all had one S would have mean-field and Curie–Weiss temperatures (S + 1)/S times as large as these classical ones. But the model's moments differ in size, and if the real spins do too, no such factor holds.", "The remaining notes are on the crystal's structure and ground state.", "Without a U, the gap in r²SCAN of a compound with moments on an open d shell can be several times too narrow.", "The ground state leaves out spin–orbit coupling, which is strong on Rh, and can change or remove the moments, and with them the order and any gap."]}, "run_times": {"this_property": ["r²SCAN single point, 26 runs (22 atoms, spin-polarised): from 9 s (75 k-points) to 29 s (64 k-points) on 16 vCPUs (AMD EPYC), summing to 6.3 min.", "r²SCAN single point, 3 runs (11 atoms, 128 k-points, spin-polarised): 24 to 36 s each on 4 vCPUs (AMD EPYC), summing to 84 s.", "UppASD, classical Heisenberg Monte Carlo temperature scan with the model's ground state and spin waves (6 spins and 28 couplings per cell, supercells of some thousands of spins): 24 s on 16 vCPUs (AMD EPYC).", "Together these used 1.9 vCPU-hours."]}}